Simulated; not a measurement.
{"formula": "CaMg14Ti", "space_group": "Pm", "property": "magnetic ground state among collinear orders", "method": {"name": "r²SCAN", "program": "dft", "known_error": "On metals with no moment on V to Ni or in an f shell in our tests, it told rightly whether a magnet has a net moment or is an antiferromagnet in 4 of 7, gave moments to 7 of 18 that have no magnetic order, and made weak magnets' moments several times too large. Its competing phases and elements may have used any of our builds. Put on one zero, their energies agreed within 0.13 meV per atom in nine of ten, but about one magnetic run in fifty ended in another state."}, "notes": ["The moments are spins alone, and a site's is that within a sphere whose radius is about 0.4 of its atom's shortest bond.", "r²SCAN can give a metal moments that are too large, or that the real one lacks, and can choose the wrong order."], "caution": "Some of these results are doubtful; see the notes after them.", "structure": {"cell": {"a": 6.291, "b": 10.288, "c": 6.311, "beta": 114.15}, "sites": [["Ca", "1a", 0, 0, 0], ["Mg", "1a", 0.0287, 0, 0.5082], ["Mg", "1a", 0.5193, 0, 0.4904], ["Mg", "1b", 0.0293, 0.5, 0.9637], ["Mg", "1b", 0.0434, 0.5, 0.468], ["Mg", "1b", 0.53, 0.5, 0.9681], ["Mg", "1b", 0.5477, 0.5, 0.4679], ["Mg", "2c", 0.22, 0.2494, 0.7829], ["Mg", "2c", 0.2408, 0.2582, 0.286], ["Mg", "2c", 0.7061, 0.256, 0.7732], ["Mg", "2c", 0.73, 0.241, 0.2738], ["Ti", "1a", 0.4961, 0, 0.9852]], "relaxed_in": "r²SCAN", "starting_structure": "a calculated one from the Alexandria database"}, "values": {"magnetic_order": "antiferromagnetic", "kind_of_order_is_decided_in_this_method": true, "net_moment_μB_per_formula_unit": 0.0, "site_moments_μB": {"Ti": [1.77, -1.77]}, "list_of_orders": [{"order": "the ground state's order (spins opposed in all of the Ti–Ti pairs at 6.29 Å, none at 6.31 Å and none at 10.29 Å)", "energy_meV_per_magnetic_atom": -66}, {"order": "spins opposed in all of the Ti–Ti pairs at 6.29 Å, none at 6.31 Å and all at 10.29 Å", "energy_meV_per_magnetic_atom": -56}, {"order": "spins opposed in none of the Ti–Ti pairs at 6.29 Å, all at 6.31 Å and none at 10.29 Å", "energy_meV_per_magnetic_atom": -33}, {"order": "spins opposed in none of the Ti–Ti pairs at 6.29 Å, all at 6.31 Å and all at 10.29 Å", "energy_meV_per_magnetic_atom": -27}, {"order": "parallel spins", "energy_meV_per_magnetic_atom": 0}]}, "ground_state": {"method": "r²SCAN", "program": "dft", "energy_above_hull_meV_per_atom": 86}, "notes_on_the_results": {"notes": ["By their coarse meshes of k-points, the list's energies can be several meV off.", "The crystal's relaxation began in space group Amm2 with 16 atoms in the primitive cell, and didn't keep that symmetry.", "Spins are opposed in all of the Ti–Ti pairs at 6.29 Å and in none at 6.31 Å. The spins form alternating (100) layers, 5.7 Å apart. With its spins parallel, the net moment is 2.35 μB per formula unit, which counts the spin outside the spheres too.", "This is the lowest state found from 19 collinear starts. The list's distances and energies, per Ti, are from rougher runs with fewer k-points, on one structure close to the final one. With the two compared states relaxed and with the full k-points, this state lies 88 meV per Ti below parallel spins. The list leaves out further states, from −20 up."]}}